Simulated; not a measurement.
{"formula": "SrIn2S4", "space_group": "Fddd", "property": "point defect", "of": {"defect": "In on Sr's site", "site": ["Sr", "16f", 0.125, 0.3717, 0.125]}, "method": {"name": "HSE06 supercell at one k-point, with the atoms held where r²SCAN+rVV10 left them after a search in PBEsol, and corrected for its size", "program": "VASP 6.6.1, with our DFT code for the band gap and the permittivities, and pydefect 0.10.1 for the correction"}, "notes": ["Charges from +1 to −1 were calculated, in a supercell of 56 atoms whose images lie 12.3 Å apart. There, at one mean-value k-point, away from Γ, VASP relaxed 14 defect structures with PBEsol, and then, with r²SCAN+rVV10, the best at each charge that the defect held. A relaxation stops, often at its first step in the second functional, once it is predicted to gain under 4 meV more in the first or 8 meV in the second, and that gain is counted. One that runs out of steps may have up to 50 meV left. The size correction (after Kumagai and Oba) uses a static permittivity of 8.1 to 10.9 by axis. Of three sites it is on the one that is lowest at a charge of +1, by 0.01 and 0.07 eV in PBEsol. Its other charges were started only there, and on another site its levels may differ.", "Only the nearest neighbours are listed, so longer bonds may be left out.", "The remaining notes are on the crystal's structure and ground state.", "The gap in r²SCAN+rVV10 is typically 20 to 30% too narrow, by our tests."], "caution": "Some of these results are doubtful; see the notes after them.", "structure": {"origin_choice": 2, "cell": {"a": 13.066, "b": 20.901, "c": 21.098}, "sites": [["Sr", "8a", 0.125, 0.125, 0.125], ["Sr", "8b", 0.125, 0.125, 0.625], ["Sr", "16f", 0.125, 0.3717, 0.125], ["In", "32h", 0.0911, 0, 0.9464], ["In", "32h", 0.1242, 0.2507, 0.488], ["S", "32h", -0.0011, 0.0895, 0.9997], ["S", "32h", 0.006, 0.0016, 0.1565], ["S", "32h", 0.0014, 0.0888, 0.5], ["S", "32h", 0.0182, -0.0014, 0.6628]], "relaxed_in": "r²SCAN+rVV10", "starting_structure": "a measured one from the Crystallography Open Database"}, "values": {"host_band_gap_eV": 3.22, "stable_charges": [1, 0, -1], "transition_levels": [{"charges": "+1/0", "above_valence_band_eV": 1.45, "below_conduction_band_eV": 1.77}, {"charges": "0/-1", "above_valence_band_eV": 1.71, "below_conduction_band_eV": 1.5}]}, "ground_state": {"method": "r²SCAN+rVV10", "program": "our DFT code", "energy_above_hull_meV_per_atom": 0, "magnetic_order": "none"}, "notes_on_the_results": {"notes": ["VASP then ran HSE06 on three of the defect's structures and on the perfect cell, with the atoms held. Those are the states that were stable in r²SCAN or might become so, and the hybrid hasn't tested any other charge. The valence-band top is the perfect cell's highest level, moved by r²SCAN's step from its k-point to the true top, and the gap of 3.2 eV is HSE06's by our DFT code.", "As the Fermi level rises through the gap, the defect's charge goes from +1 to 0, then −1. (+1/0) lies 1.45 eV above the valence-band top and 1.77 eV below the conduction-band bottom. (0/−1) lies 1.71 eV above the valence-band top and 1.50 eV below the conduction-band bottom.", "Counting from the valence-band top, the study from r²SCAN+rVV10's energies, in the same gap, has (+1/0) at 1.47 eV; (0/−1) at 1.80 eV.", "At a charge of +1, it has 6 S at 2.66 to 3.04 Å, where Sr had 8 S at 3.08 to 3.22 Å (of which 2 S are now 3.76 to 3.92 Å away), and lies 0.7 Å off the site. At a charge of 0, with one unpaired electron and 54% of the atoms' spin on one In, it has 6 S at 2.84 to 3.13 Å, where Sr had 8 S at 3.08 to 3.22 Å (of which 2 S are now 3.47 to 3.65 Å away), and lies 0.4 Å off the site. At a charge of −1, it has 8 S at 3.11 to 3.31 Å, where Sr had 8 S at 3.08 to 3.22 Å.", "HSE06 often makes so wide a gap too narrow, by a few tenths of an eV or, in the widest, by over 2 eV, so levels may lie further from one edge or both than is given, and one just inside the true gap may be missed."], "on_the_method": {"known_error": "This sort of defect wasn't checked systematically, but donors' levels deeper than 0.1 eV were 0.3 eV from measured ones on average, and anion vacancies' 0.5 eV."}}, "run_times": {"this_property": ["Our DFT code, r²SCAN single point, 2 runs (56 atoms): 15 s (2×2×2 k-mesh) and 24 s (3×3×3 k-mesh) on 16 vCPUs (AMD EPYC).", "Our DFT code, r²SCAN single point with band energies, 2 runs (56 atoms, 2×2×2 k-mesh): 33 s (bands at 11 k-points) and 68 s (bands at 36 k-points) on 16 vCPUs (AMD EPYC).", "Our DFT code, HSE06 single point with band energies (56 atoms, 4 k-points, bands at 2 k-points): 4.2 min on 32 vCPUs (AMD EPYC).", "Our DFT code, r²SCAN single point with band energies (56 atoms, 3×3×3 k-mesh, bands at 4 k-points): 26 s on 16 vCPUs (AMD EPYC).", "Our DFT code, r²SCAN DFPT Γ-point phonons, permittivity and Born charges with their ground state (56 atoms, 16 k-points, further k-points of its own for the field's response): 10 min on 16 vCPUs (AMD EPYC).", "pydefect, finite-size charge corrections, 14 runs: 2 to 3 s each on 4 vCPUs, summing to 30 s.", "Its runs, timed or not, include those on the perfect crystal, and the semilocal search for the defect's structures."]}}